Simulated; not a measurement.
{"formula": "Sr6Mn5O15", "space_group": "R32", "property": "relaxed structure and formation energy", "method": {"name": "r²SCAN+U (U = 1.7 eV on Mn)", "program": "dft", "known_error": "On oxides and halides with a U in our tests, it missed measured formation enthalpies by 0.03 eV per atom and volumes by 1% on average. Its competing phases and elements may have used one too. Put on one zero, their energies agreed within 0.13 meV per atom in nine of ten, but about one magnetic run in fifty ended in another state."}, "notes": ["A learned potential took the relaxation's first steps, and DFT finished it. No distortion of lower symmetry was looked for, except any that an order of spins or orbitals brings, so the crystal may be unstable against one.", "The hull is built from a list of measured and predicted phases of these elements, in the same method. Most of those were relaxed by a learned potential and then loosely by DFT, which in a few left the potential's cell as it was.", "The energies of the metals with a U, and of O₂, F₂ and Cl₂, each have a shift that is fitted to measured formation enthalpies.", "A label such as Sr1 counts that element's sites, in the structure's order.", "The formation energy is relative to fcc Sr (ferromagnetic in r²SCAN, unlike the real metal; the moments lower that metal by about 8 meV per Sr atom), Mn's fitted energy and O₂'s fitted energy.", "Our list of phases has no other structure of this formula, so none was compared.", "Its gap is called direct or indirect in the zone of the magnetic cell, which is twice as large as the crystal's primitive cell and folds its bands.", "In our tests on oxides, the gap in r²SCAN with a U missed measured ones by 0.5 eV on average, and was about as often too wide as too narrow.", "r²SCAN+U can choose the wrong magnetic order, or give one to a crystal that really has none."], "values": {"formation_energy_eV_per_atom": -2.607, "energy_above_hull_meV_per_atom": 17, "band_gap_eV": 1.59, "gap_is_direct": false, "least_direct_gap_eV": 1.61, "density_g_per_cm3": 5.16, "volume_Å3_per_atom": 12.87, "magnetic_order": "antiferromagnetic", "kind_of_order_is_decided_in_this_method": true, "net_moment_μB_per_formula_unit": 0.0, "dimensions_of_bonding": 3, "is_polar": false, "nearest_neighbours_Å": {"Mn–O": 1.83, "Sr–O": 2.46}, "neighbours": {"Sr1": "10 O (8 at 2.46 to 2.70 and 2 at 3.08 Å)", "Sr2": "10 O at 2.52 to 2.92 Å", "Mn1": "6 O at 2.19 Å [distorted MnO₆ trigonal prism]", "Mn2": "6 O (3 at 1.83 and 3 at 2.02 Å) [MnO₆ octahedron, uneven bonds, angles 80 to 95°]", "Mn3": "6 O (3 at 1.89 and 3 at 1.90 Å) [MnO₆ octahedron, angles 83 to 97°]", "O1 and O3": "2 Mn at 1.89 to 2.02 Å (80° apart) and 4 Sr at 2.52 to 2.91 Å", "O2": "2 Mn at 1.83 and 2.19 Å (81° apart) and 4 Sr at 2.46 to 3.08 Å"}, "shortest_distances_of_other_pairs_Å": {"Mn–Mn": 2.44, "Sr–Mn": 3.22, "Sr–Sr": 3.65}, "lowest_mixture_of_other_formulas": [{"formula": "Sr2Mn2O5", "space_group": "Pbam", "share_of_atoms": 0.346, "formation_energy_eV_per_atom": -2.611, "structure_is_from": "the Materials Project"}, {"formula": "Sr7Mn4O15", "space_group": "P2_1/c", "share_of_atoms": 0.333, "formation_energy_eV_per_atom": -2.709, "structure_is_from": "the Materials Project"}, {"formula": "SrMnO3", "space_group": "C222_1", "share_of_atoms": 0.321, "formation_energy_eV_per_atom": -2.551, "structure_is_from": "the Materials Project"}], "energy_above_that_mixture_meV_per_atom": 17}, "structure": {"cell": {"a": 9.561, "c": 12.683}, "sites": [["Sr", "9d", 0.3546, 0, 0], ["Sr", "9e", 0.6679, 0, 0.5], ["Mn", "3a", 0, 0, 0], ["Mn", "6c", 0, 0, 0.2057], ["Mn", "6c", 0, 0, 0.4037], ["O", "9e", 0.1523, 0, 0.5], ["O", "18f", 0.0116, 0.1635, 0.1246], ["O", "18f", 0.0095, 0.8484, 0.6868]], "relaxed_in": "r²SCAN+U (U = 1.7 eV on Mn)", "before_relaxation": {"source": "a guess, made by putting other elements into another crystal's structure, and relaxing or resizing it with learned potentials", "space_group": "R32", "cell": {"a": 9.614, "c": 12.624}, "sites": [["Sr", "9d", 0.3556, 0, 0], ["Sr", "9e", 0.6697, 0, 0.5], ["Mn", "3a", 0, 0, 0], ["Mn", "6c", 0, 0, 0.2052], ["Mn", "6c", 0, 0, 0.4032], ["O", "9e", 0.1522, 0, 0.5], ["O", "18f", 0.0085, 0.1613, 0.1239], ["O", "18f", 0.009, 0.8486, 0.6873]]}}, "notes_on_the_results": {"notes": ["Through its 10 O, Sr1 shares faces with 8 Sr and 4 Mn, an edge with 1 Mn, and corners with 4 Sr and 6 Mn. Through its 10 O, Sr2 shares faces with 6 Sr and 4 Mn, edges with 2 Sr and 2 Mn, and corners with 6 Sr and 4 Mn. Through its 6 O, Mn1 shares faces with 2 Mn, edges with 9 Sr, and corners with 6 Sr. Through their 6 O, Mn2 and Mn3 each share faces with 6 Sr and 2 Mn, and corners with 6 Sr.", "The relaxed crystal is itself among the listed phases, one built by analogy with a form of Sr₆Co₅O₁₅.", "Occupations of the d shells' natural orbitals, out of 1 for each spin, with U = 1.7 eV on Mn: Mn1, majority 1.00 × 2, 0.99 × 2, 0.96 and minority 0.10 × 2, 0.05 × 3; Mn2, majority 0.99 × 2, 0.98, 0.49 × 2 and minority 0.33 × 2, 0.16 × 3; Mn3, majority 0.99 × 2, 0.98, 0.49 × 2 and minority 0.34 × 2, 0.15, 0.14 × 2."]}, "run_times": {"relaxation_and_ground_state": ["The learned potential PET-OMat, first guess at the structure, which DFT may not use (26 atoms): 8 s on 4 vCPUs (Intel Xeon).", "r²SCAN+U single point, 11 runs (26 atoms, 32 k-points, spin-polarised): from 22 s (light settings) to 29 s on 4 vCPUs (AMD EPYC), summing to 4.5 min.", "r²SCAN+U single point, 14 runs (spin-polarised): from 12 s (52 atoms, 16 k-points, light settings) to 52 s (52 atoms, 4×4×4 k-mesh) on 16 vCPUs, summing to 4.8 min.", "r²SCAN+U relaxation, 5 runs (spin-polarised, 6 steps): from 20 s (26 atoms, 32 k-points) to 45 s (52 atoms, 16 k-points) on 16 vCPUs (AMD EPYC), summing to 2.3 min.", "r²SCAN+U single point with band energies, 4 runs (52 atoms, 4×4×4 k-mesh, spin-polarised): from 54 s (bands at 4 k-points) to 97 s (bands at 26 k-points) on 16 vCPUs (AMD EPYC), summing to 5.3 min.", "Together these used 3.6 vCPU-hours."]}}